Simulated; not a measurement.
{"formula": "LaIr2Zn2B", "space_group": "P4/mmm", "property": "Bader charges", "method": {"name": "r²SCAN, with Bader's analysis of the density", "program": "our DFT code", "known_error": "In our tests on over 100 crystals, our DFT code's and VASP's mean charges of an element differed by 0.01 e in the median, and by about 0.3 e at most, in perchlorates, where our DFT code's match a calculation with all the electrons."}, "notes": ["A Bader charge is not an oxidation state: in a salt it's usually smaller, and in an alloy it also counts how the atoms share the space.", "Our own script averages the atoms' charges, and gives any maximum of the density on a bond between two like atoms of a non-metal or metalloid to those atoms.", "Electrons between the atoms, as in an electride, count as an atom's unless the density has a maximum there.", "The values leave out spin–orbit coupling."], "structure": {"cell": {"a": 4.146, "c": 5.736}, "sites": [["La", "1a", 0, 0, 0], ["Ir", "2e", 0, 0.5, 0.5], ["Zn", "2h", 0.5, 0.5, 0.2209], ["B", "1b", 0, 0, 0.5]], "relaxed_in": "r²SCAN", "starting_structure": "a calculated one from the Alexandria database"}, "values": {"mean_charges_e": {"La": 1.58, "Ir": -0.75, "Zn": 0.01, "B": -0.11}, "mean_basin_volumes_Å3": {"La": 21.3, "Ir": 19.8, "Zn": 15.0, "B": 7.8}}, "ground_state": {"method": "r²SCAN", "program": "our DFT code", "energy_above_hull_meV_per_atom": 23, "magnetic_order": "none"}, "run_times": {"this_property": ["Our DFT code, r²SCAN single point with Bader charges (6 atoms, 864 k-points): 17 s on 4 vCPUs (AMD EPYC)."]}}